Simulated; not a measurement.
{"material": "amorphous Ta₁O₂.₁₄N₀.₂₄ on SiGe₃", "family": "amorphous insulators on silicon, germanium and other cubic channels", "design": {"channel": "SiGe3", "host": "Ta", "guest": null, "share": 0.2, "nitrogen": 0.1}, "what": "one periodic stack of amorphous Ta₁O₂.₁₄N₀.₂₄ and SiGe₃(001), with two interfaces", "formula": "Ta36Ge64N10O91Si24", "method": "A stack is periodic, with two abrupt interfaces on SiGe₃(001), and has no native oxide, interlayer, hydrogen or fixed charge. The insulator has just enough extra anions to take the electrons of the faces' cut bonds. The channel is an unstrained, ordered cell of eight atoms, and not a random alloy. The insulator was melted and quenched between the faces by the learned potential PET-MAD, with every mass set to 25 u, under restraints that keep the channel whole, its back bonds free of anions, the anions apart and the film unpolarised. Then r²SCAN relaxed it for up to about eight steps at one k-point, with the channel's inner planes held, and lined up the two sides by the potentials at their atoms. The insulator's edges are medians over 6 cells of the glass alone, which PET-MAD quenched and r²SCAN relaxed. They are from PBE0 with 1/ε∞ of exact exchange, in one snapshot of PET-MAD's zero-point and 300 K vibrations. The channel's edges are HSE06's at r²SCAN's lattice, with the valence edge raised as spin–orbit coupling raises r²SCAN's. The code is our DFT code, but for the channel's lattice and spin–orbit shift and the glass's ε∞, which are VASP's.", "check_against_measurements": {"summary": "This method failed its check, against internal photoemission from one group on 12 channels and photoemission from seven groups on silicon. Between channels, a change in the insulator's conduction edge over the channel's valence edge was 0.68 eV off (root mean square), where 0.5 was allowed and predicting no change gives 0.70. A change of insulator was 0.69 eV off for electrons, against 0.64, and 0.87 for holes, against 0.92. Without silica, both were about twice as far off as predicting no change. Against internal photoemission, the conduction edges of insulators other than silica lay 0.5 eV too low on silicon, on average, and 0.5 eV too high on germanium. Barriers for holes were 0.7 eV too high on average, and Al₂O₃'s and HfO₂'s on silicon 0.9 to 2.3 eV too high. Nine of the alloy channels weren't compared, SiGe among them. The channel's gap, which the barrier for electrons subtracts, is unchecked, as are the density, the permittivity and the bonds.", "properties": {}}, "caveats": ["The potential feels no long-range field, and it sets where the ions near the interface end up, and so the interface's dipole. Melting eight pairs again in r²SCAN moved their mean barriers by up to 0.7 eV, and the standard errors leave that out.", "A stack has a gap if r²SCAN gives it over 0.3 eV at its one k-point. The others are averaged in, and the mean is unsound if they are the majority.", "By our own rule, a cell is partly crystallised if its cations' strongest Bragg peak is over half a perfect crystal's. Glassy ones have 0.15 to 0.4 of it, and some lie between.", "The hybrid's gaps of these glasses can miss those of real films by about 2 eV either way. Silica's is 9.9 eV against a measured 8.9 (Afanas'ev and Stesmans, 2000)."], "this_stack": {"electron_barrier_ev": 0.844, "hole_barrier_ev": 3.123, "r2scan_gap_at_one_k_point_ev": 1.022}, "mean_of_all_stacks": {"electron_barrier_ev": 0.939, "hole_barrier_ev": 3.028, "percent_with_a_gap": 100.0}, "partly_crystallised": false, "strongest_bragg_peak_of_the_cations": 0.241, "mean_atom_of_the_channel_faces": {"bonds_to_insulator_anions": 2.125, "bonds_to_insulator_cations": 0.0, "bonds_along_the_face": 0.0, "share_with_under_four_bonds": 0.0}, "largest_force_left_ev_angstrom": 0.109, "quench_ps": 13.8, "structure_from_learned_potential": {"lattice_angstrom": [[11.229, 0.0, 0.0], [0.0, 11.229, 0.0], [0.0, 0.0, 33.001]], "sites_fractional": [["Ge", 0.0329, 0.0397, 0.4209], ["Ge", 0.241, 0.2393, 0.4147], ["Ge", 0.9566, 0.4562, 0.4314], ["Ge", 0.2301, 0.7977, 0.4393], ["Ge", 0.5523, 0.0419, 0.4362], ["Ge", 0.7483, 0.2516, 0.4159], ["Ge", 0.5162, 0.5279, 0.4264], ["Ge", 0.7323, 0.7274, 0.4131], ["Ge", 0.39, 0.1144, 0.3826], ["Ge", 0.3555, 0.6432, 0.3914], ["Ge", 0.8768, 0.1248, 0.3779], ["Ge", 0.8786, 0.6057, 0.3804], ["Si", 0.1159, 0.383, 0.3827], ["Si", 0.1323, 0.8883, 0.3816], ["Si", 0.6175, 0.3826, 0.3806], ["Si", 0.6239, 0.8892, 0.3833], ["Si", 0.2562, 0.0022, 0.3396], ["Si", 0.2477, 0.5065, 0.344], ["Si", 0.7497, 0.9971, 0.3396], ["Si", 0.7463, 0.4958, 0.3388], ["Ge", 0.0035, 0.2555, 0.339], ["Ge", 0.0039, 0.7513, 0.3427], ["Ge", 0.4991, 0.2518, 0.34], ["Ge", 0.4944, 0.755, 0.3442], ["Ge", 0.1264, 0.1236, 0.2977], ["Ge", 0.3736, 0.3764, 0.2977], ["Ge", 0.1264, 0.6236, 0.2977], ["Ge", 0.3736, 0.8764, 0.2977], ["Ge", 0.6264, 0.1236, 0.2977], ["Ge", 0.8736, 0.3764, 0.2977], ["Ge", 0.6264, 0.6236, 0.2977], ["Ge", 0.8736, 0.8764, 0.2977], ["Ge", 0.0014, 0.9986, 0.2542], ["Ge", 0.2486, 0.2514, 0.2542], ["Ge", 0.0014, 0.4986, 0.2542], ["Ge", 0.2486, 0.7514, 0.2542], ["Ge", 0.5014, 0.9986, 0.2542], ["Ge", 0.7486, 0.2514, 0.2542], ["Ge", 0.5014, 0.4986, 0.2542], ["Ge", 0.7486, 0.7514, 0.2542], ["Ge", 0.3736, 0.1236, 0.2117], ["Ge", 0.3736, 0.6236, 0.2117], ["Ge", 0.8736, 0.1236, 0.2117], ["Ge", 0.8736, 0.6236, 0.2117], ["Si", 0.1264, 0.3764, 0.2117], ["Si", 0.1264, 0.8764, 0.2117], ["Si", 0.6264, 0.3764, 0.2117], ["Si", 0.6264, 0.8764, 0.2117], ["Si", 0.2486, 0.9986, 0.1701], ["Si", 0.2486, 0.4986, 0.1701], ["Si", 0.7486, 0.9986, 0.1701], ["Si", 0.7486, 0.4986, 0.1701], ["Ge", 0.0014, 0.2514, 0.1701], ["Ge", 0.0014, 0.7514, 0.1701], ["Ge", 0.5014, 0.2514, 0.1701], ["Ge", 0.5014, 0.7514, 0.1701], ["Ge", 0.1264, 0.1236, 0.1276], ["Ge", 0.3736, 0.3764, 0.1276], ["Ge", 0.1264, 0.6236, 0.1276], ["Ge", 0.3736, 0.8764, 0.1276], ["Ge", 0.6264, 0.1236, 0.1276], ["Ge", 0.8736, 0.3764, 0.1276], ["Ge", 0.6264, 0.6236, 0.1276], ["Ge", 0.8736, 0.8764, 0.1276], ["Ge", 0.0052, 1.0, 0.0834], ["Ge", 0.2482, 0.249, 0.0842], ["Ge", 0.0004, 0.5022, 0.0836], ["Ge", 0.2419, 0.7561, 0.0825], ["Ge", 0.4978, 0.0047, 0.0827], ["Ge", 0.7459, 0.2533, 0.0832], ["Ge", 0.5008, 0.5025, 0.084], ["Ge", 0.7463, 0.7523, 0.0846], ["Ge", 0.3652, 0.1242, 0.0383], ["Ge", 0.3688, 0.6256, 0.0433], ["Ge", 0.8785, 0.128, 0.043], ["Ge", 0.8762, 0.634, 0.0423], ["Si", 0.1265, 0.3759, 0.0436], ["Si", 0.1305, 0.8893, 0.0366], ["Si", 0.6243, 0.3817, 0.0411], ["Si", 0.6242, 0.877, 0.0431], ["Si", 0.2699, 0.9886, 0.9897], ["Si", 0.255, 0.4902, 0.0037], ["Si", 0.7601, 0.9928, 0.006], ["Si", 0.7612, 0.4998, 0.0034], ["Ge", 0.0243, 0.2346, 0.9989], ["Ge", 0.9702, 0.7911, 0.9984], ["Ge", 0.4598, 0.2904, 0.0012], ["Ge", 0.4768, 0.7696, 0.0011], ["Ta", 0.5677, 0.7611, 0.7169], ["Ta", 0.7389, 0.2909, 0.7779], ["Ta", 0.5669, 0.475, 0.7018], ["O", 0.2632, 0.9231, 0.6603], ["Ta", 0.163, 0.5768, 0.6804], ["O", 0.3448, 0.2985, 0.601], ["O", 0.1537, 0.3034, 0.7813], ["O", 0.9927, 0.5186, 0.9084], ["O", 0.405, 0.4272, 0.7085], ["O", 0.3186, 0.6625, 0.829], ["N", 0.011, 0.2595, 0.9418], ["O", 0.134, 0.4217, 0.6996], ["O", 0.2235, 0.7003, 0.7148], ["Ta", 0.1476, 0.1426, 0.9211], ["Ta", 0.5583, 0.5406, 0.5376], ["Ta", 0.5876, 0.981, 0.8543], ["Ta", 0.2485, 0.8943, 0.7162], ["O", 0.1634, 0.1413, 0.6317], ["O", 0.633, 0.6287, 0.4378], ["O", 0.0835, 0.0169, 0.8899], ["O", 0.8916, 0.3481, 0.8653], ["O", 0.6864, 0.5788, 0.9722], ["Ta", 0.2819, 0.3485, 0.7433], ["N", 0.7037, 0.0128, 0.9018], ["Ta", 0.6396, 0.1612, 0.9283], ["O", 0.8798, 0.7422, 0.7373], ["O", 0.4035, 0.2832, 0.7757], ["O", 0.3015, 0.0793, 0.5496], ["Ta", 0.0095, 0.0448, 0.7553], ["O", 0.5858, 0.5899, 0.5917], ["O", 0.5327, 0.6282, 0.6734], ["O", 0.137, 0.1445, 0.4399], ["O", 0.6304, 0.3844, 0.7468], ["O", 0.665, 0.4316, 0.5324], ["Ta", 0.1025, 0.2564, 0.6699], ["Ta", 0.4538, 0.2191, 0.8273], ["O", 0.7896, 0.9202, 0.5192], ["O", 0.3083, 0.3267, 0.454], ["O", 0.826, 0.7751, 0.4546], ["O", 0.8589, 0.9858, 0.7645], ["O", 0.5116, 0.7154, 0.9525], ["O", 0.3745, 0.8858, 0.9907], ["O", 0.747, 0.28, 0.9231], ["Ta", 0.6093, 0.6079, 0.9206], ["O", 0.5419, 0.1451, 0.8766], ["O", 0.2529, 0.5647, 0.6336], ["O", 0.6799, 0.0864, 0.9786], ["O", 0.9802, 0.8336, 0.8073], ["O", 0.0747, 0.9243, 0.7241], ["Ta", 0.3164, 0.4302, 0.4978], ["O", 0.8573, 0.4207, 0.9781], ["O", 0.3919, 0.4858, 0.5513], ["O", 0.7125, 0.7523, 0.9093], ["O", 0.2504, 0.2399, 0.7002], ["Ta", 0.3929, 0.9909, 0.5067], ["O", 0.5042, 0.6564, 0.8756], ["O", 0.5185, 0.4669, 0.9219], ["N", 0.8505, 0.8987, 0.9769], ["O", 0.4946, 0.9312, 0.5507], ["O", 0.9311, 0.2783, 0.6527], ["O", 0.0102, 0.4849, 0.8224], ["N", 0.6571, 0.3889, 0.6634], ["O", 0.4817, 0.8846, 0.8804], ["O", 0.606, 0.6985, 0.5162], ["O", 0.4786, 0.4908, 0.4794], ["Ta", 0.3686, 0.7531, 0.8758], ["O", 0.1366, 0.5566, 0.5597], ["N", 0.4197, 0.8516, 0.7115], ["O", 0.6885, 0.6046, 0.7225], ["O", 0.5024, 0.236, 0.951], ["O", 0.669, 0.1453, 0.4462], ["Ta", 0.6207, 0.7212, 0.6261], ["Ta", 0.8515, 0.5258, 0.8434], ["O", 0.2366, 0.566, 0.4834], ["O", 0.4672, 0.6506, 0.7551], ["O", 0.7661, 0.4373, 0.806], ["Ta", 0.4437, 0.906, 0.6533], ["O", 0.2492, 0.512, 0.7632], ["O", 0.3039, 0.1462, 0.8338], ["O", 0.9077, 0.2347, 0.7923], ["N", 0.3061, 0.8818, 0.4775], ["O", 0.7741, 0.6736, 0.6502], ["N", 0.3507, 0.3976, 0.9785], ["Ta", 0.3637, 0.3907, 0.9162], ["O", 0.2467, 0.4971, 0.9032], ["O", 0.7748, 0.2165, 0.7251], ["O", 0.2184, 0.3522, 0.5354], ["O", 0.0942, 0.7492, 0.4655], ["O", 0.2801, 0.2424, 0.9153], ["O", 0.1, 0.2394, 0.8662], ["O", 0.6807, 0.818, 0.5836], ["Ta", 0.8021, 0.3289, 0.6843], ["O", 0.2783, 0.7211, 0.9201], ["O", 0.6679, 0.825, 0.7562], ["Ta", 0.8019, 0.8829, 0.9189], ["O", 0.8161, 0.6735, 0.8191], ["O", 0.4763, 0.0257, 0.8123], ["Ta", 0.8453, 0.6283, 0.6991], ["O", 0.7543, 0.528, 0.891], ["Ta", 0.3135, 0.6625, 0.7726], ["O", 0.2654, 0.8299, 0.7753], ["O", 0.1657, 0.5667, 0.9748], ["Ta", 0.2322, 0.4446, 0.5875], ["N", 0.9881, 0.514, 0.4806], ["Ta", 0.121, 0.6281, 0.9217], ["Ta", 0.9008, 0.3739, 0.9229], ["O", 0.1303, 0.1217, 0.9829], ["Ta", 0.6321, 0.8562, 0.5296], ["O", 0.629, 0.2083, 0.8071], ["Ta", 0.9183, 0.8492, 0.4922], ["O", 0.4492, 0.7861, 0.6163], ["O", 0.0108, 0.6276, 0.6717], ["O", 0.992, 0.982, 0.4694], ["O", 0.1001, 0.7245, 0.8721], ["O", 0.2603, 0.0169, 0.9413], ["Ta", 0.2751, 0.0027, 0.8041], ["O", 0.021, 0.7379, 0.9503], ["O", 0.8733, 0.4601, 0.71], ["O", 0.8512, 0.3417, 0.4431], ["N", 0.6085, 0.8558, 0.6686], ["O", 0.4274, 0.3482, 0.8599], ["O", 0.5636, 0.9331, 0.4793], ["O", 0.2845, 0.036, 0.7462], ["Ta", 0.0334, 0.3141, 0.823], ["Ta", 0.3091, 0.1416, 0.6024], ["O", 0.4386, 0.1127, 0.4714], ["O", 0.4344, 0.0657, 0.6293], ["O", 0.7108, 0.8997, 0.8276], ["Ta", 0.0706, 0.8822, 0.8528], ["N", 0.1068, 0.0246, 0.8049], ["O", 0.9198, 0.8716, 0.8814], ["O", 0.0306, 0.1652, 0.7142], ["O", 0.2601, 0.8889, 0.8501], ["Ta", 0.8159, 0.8236, 0.7877], ["O", 0.9766, 0.7436, 0.5315], ["O", 0.1269, 0.3682, 0.6218], ["Ta", 0.0802, 0.6189, 0.5074]]}, "structure_after_r2scan": {"lattice_angstrom": [[11.229, 0.0, 0.0], [0.0, 11.229, 0.0], [0.0, 0.0, 33.001]], "sites_fractional": [["Ge", 0.0328, 0.0334, 0.4211], ["Ge", 0.2381, 0.2309, 0.4142], ["Ge", 0.9569, 0.4479, 0.4316], ["Ge", 0.2326, 0.7808, 0.439], ["Ge", 0.5496, 0.0345, 0.4358], ["Ge", 0.745, 0.2476, 0.4168], ["Ge", 0.5172, 0.5222, 0.4251], ["Ge", 0.7345, 0.7221, 0.413], ["Ge", 0.3898, 0.1105, 0.3831], ["Ge", 0.3536, 0.6337, 0.392], ["Ge", 0.8749, 0.1208, 0.3794], ["Ge", 0.8802, 0.6012, 0.381], ["Si", 0.115, 0.3759, 0.3833], ["Si", 0.1349, 0.884, 0.3829], ["Si", 0.6183, 0.3789, 0.3805], ["Si", 0.6276, 0.8857, 0.3845], ["Si", 0.2557, 0.0002, 0.3397], ["Si", 0.2444, 0.5022, 0.3436], ["Si", 0.749, 0.996, 0.3395], ["Si", 0.7464, 0.4948, 0.3386], ["Ge", 0.0004, 0.2517, 0.339], ["Ge", 0.0042, 0.7498, 0.3426], ["Ge", 0.4976, 0.2498, 0.3397], ["Ge", 0.4936, 0.7533, 0.3449], ["Ge", 0.1264, 0.1236, 0.2977], ["Ge", 0.3736, 0.3764, 0.2977], ["Ge", 0.1264, 0.6236, 0.2977], ["Ge", 0.3736, 0.8764, 0.2977], ["Ge", 0.6264, 0.1236, 0.2977], ["Ge", 0.8736, 0.3764, 0.2977], ["Ge", 0.6264, 0.6236, 0.2977], ["Ge", 0.8736, 0.8764, 0.2977], ["Ge", 0.0014, 0.9986, 0.2542], ["Ge", 0.2486, 0.2514, 0.2542], ["Ge", 0.0014, 0.4986, 0.2542], ["Ge", 0.2486, 0.7514, 0.2542], ["Ge", 0.5014, 0.9986, 0.2542], ["Ge", 0.7486, 0.2514, 0.2542], ["Ge", 0.5014, 0.4986, 0.2542], ["Ge", 0.7486, 0.7514, 0.2542], ["Ge", 0.3736, 0.1236, 0.2117], ["Ge", 0.3736, 0.6236, 0.2117], ["Ge", 0.8736, 0.1236, 0.2117], ["Ge", 0.8736, 0.6236, 0.2117], ["Si", 0.1264, 0.3764, 0.2117], ["Si", 0.1264, 0.8764, 0.2117], ["Si", 0.6264, 0.3764, 0.2117], ["Si", 0.6264, 0.8764, 0.2117], ["Si", 0.2486, 0.9986, 0.1701], ["Si", 0.2486, 0.4986, 0.1701], ["Si", 0.7486, 0.9986, 0.1701], ["Si", 0.7486, 0.4986, 0.1701], ["Ge", 0.0014, 0.2514, 0.1701], ["Ge", 0.0014, 0.7514, 0.1701], ["Ge", 0.5014, 0.2514, 0.1701], ["Ge", 0.5014, 0.7514, 0.1701], ["Ge", 0.1264, 0.1236, 0.1276], ["Ge", 0.3736, 0.3764, 0.1276], ["Ge", 0.1264, 0.6236, 0.1276], ["Ge", 0.3736, 0.8764, 0.1276], ["Ge", 0.6264, 0.1236, 0.1276], ["Ge", 0.8736, 0.3764, 0.1276], ["Ge", 0.6264, 0.6236, 0.1276], ["Ge", 0.8736, 0.8764, 0.1276], ["Ge", 0.0063, 0.9983, 0.0833], ["Ge", 0.2497, 0.2472, 0.0842], ["Ge", 0.0019, 0.5002, 0.084], ["Ge", 0.2446, 0.7534, 0.0823], ["Ge", 0.5001, 0.0019, 0.0828], ["Ge", 0.7479, 0.2503, 0.0834], ["Ge", 0.5019, 0.5011, 0.0842], ["Ge", 0.7493, 0.7491, 0.0847], ["Ge", 0.368, 0.1216, 0.0381], ["Ge", 0.3719, 0.6231, 0.0417], ["Ge", 0.8777, 0.1233, 0.0418], ["Ge", 0.8786, 0.6298, 0.0414], ["Si", 0.1265, 0.3734, 0.0432], ["Si", 0.1317, 0.8857, 0.0365], ["Si", 0.6262, 0.3786, 0.0412], ["Si", 0.6262, 0.8719, 0.0428], ["Si", 0.271, 0.9858, 0.9913], ["Si", 0.256, 0.4864, 0.0035], ["Si", 0.7621, 0.984, 0.0051], ["Si", 0.7608, 0.4967, 0.0036], ["Ge", 0.0281, 0.2272, 0.9996], ["Ge", 0.9739, 0.7862, 0.9977], ["Ge", 0.4641, 0.2868, 0.0016], ["Ge", 0.4813, 0.7675, 0.9996], ["Ta", 0.5921, 0.7375, 0.7151], ["Ta", 0.745, 0.2902, 0.7816], ["Ta", 0.5759, 0.4544, 0.702], ["O", 0.308, 0.9387, 0.6555], ["Ta", 0.187, 0.5484, 0.6854], ["O", 0.3412, 0.2556, 0.6024], ["O", 0.164, 0.3018, 0.7806], ["O", 0.995, 0.5134, 0.9075], ["O", 0.4136, 0.4047, 0.7062], ["O", 0.3232, 0.6395, 0.8232], ["N", 0.0163, 0.2527, 0.9425], ["O", 0.142, 0.3842, 0.6966], ["O", 0.255, 0.6974, 0.7076], ["Ta", 0.1547, 0.1367, 0.9212], ["Ta", 0.5695, 0.5112, 0.5364], ["Ta", 0.5968, 0.971, 0.8518], ["Ta", 0.281, 0.8839, 0.7095], ["O", 0.1677, 0.1077, 0.6337], ["O", 0.6263, 0.6301, 0.4362], ["O", 0.1012, 0.0075, 0.888], ["O", 0.899, 0.3429, 0.8659], ["O", 0.6846, 0.5786, 0.9734], ["Ta", 0.2856, 0.3259, 0.7389], ["N", 0.7036, 0.9957, 0.9018], ["Ta", 0.639, 0.149, 0.9278], ["O", 0.8893, 0.7165, 0.7387], ["O", 0.4063, 0.2735, 0.7758], ["O", 0.3173, 0.0325, 0.557], ["Ta", 0.0312, 1.0, 0.7518], ["O", 0.6065, 0.5586, 0.5913], ["O", 0.5518, 0.6072, 0.6723], ["O", 0.134, 0.1397, 0.4409], ["O", 0.631, 0.3771, 0.7502], ["O", 0.6708, 0.3984, 0.5304], ["Ta", 0.1066, 0.2249, 0.6679], ["Ta", 0.4583, 0.2122, 0.8273], ["O", 0.8043, 0.8995, 0.5209], ["O", 0.3139, 0.315, 0.4529], ["O", 0.8269, 0.7564, 0.457], ["O", 0.8705, 0.9624, 0.7576], ["O", 0.5179, 0.7181, 0.9497], ["O", 0.3766, 0.8827, 0.9916], ["O", 0.7557, 0.2597, 0.9225], ["Ta", 0.6146, 0.6031, 0.9206], ["O", 0.542, 0.1277, 0.8769], ["O", 0.2614, 0.5209, 0.6363], ["O", 0.6778, 0.0736, 0.9777], ["O", 0.0, 0.8321, 0.8012], ["O", 0.106, 0.888, 0.7189], ["Ta", 0.3252, 0.4143, 0.4972], ["O", 0.8539, 0.4177, 0.9765], ["O", 0.4047, 0.4573, 0.5517], ["O", 0.7277, 0.7396, 0.9077], ["O", 0.2616, 0.2083, 0.7003], ["Ta", 0.4038, 0.9572, 0.509], ["O", 0.5109, 0.6375, 0.8732], ["O", 0.5227, 0.4627, 0.9239], ["N", 0.8539, 0.8922, 0.9754], ["O", 0.511, 0.891, 0.5508], ["O", 0.9356, 0.2361, 0.655], ["O", 0.0206, 0.4778, 0.8234], ["N", 0.6666, 0.3607, 0.6662], ["O", 0.4906, 0.863, 0.8717], ["O", 0.6232, 0.6679, 0.5162], ["O", 0.4861, 0.4786, 0.4788], ["Ta", 0.3749, 0.732, 0.8701], ["O", 0.1444, 0.5277, 0.5612], ["N", 0.4508, 0.8383, 0.7072], ["O", 0.7035, 0.5815, 0.7223], ["O", 0.508, 0.2327, 0.9511], ["O", 0.6582, 0.1462, 0.447], ["Ta", 0.6474, 0.6898, 0.6232], ["Ta", 0.8634, 0.5206, 0.8464], ["O", 0.2437, 0.551, 0.485], ["O", 0.4791, 0.627, 0.7514], ["O", 0.7737, 0.4414, 0.8075], ["Ta", 0.4955, 0.8949, 0.6516], ["O", 0.2431, 0.5097, 0.7462], ["O", 0.3138, 0.1304, 0.8347], ["O", 0.9104, 0.2386, 0.7949], ["N", 0.3139, 0.8501, 0.4802], ["O", 0.7982, 0.64, 0.6497], ["N", 0.3524, 0.392, 0.9789], ["Ta", 0.3691, 0.3848, 0.9174], ["O", 0.2511, 0.4885, 0.9033], ["O", 0.7752, 0.2034, 0.7305], ["O", 0.2287, 0.3291, 0.5341], ["O", 0.0968, 0.7332, 0.4666], ["O", 0.2859, 0.2353, 0.9161], ["O", 0.1064, 0.2311, 0.8659], ["O", 0.7013, 0.7868, 0.5819], ["Ta", 0.8117, 0.3, 0.6867], ["O", 0.2864, 0.7115, 0.9157], ["O", 0.6782, 0.7956, 0.7588], ["Ta", 0.813, 0.8735, 0.9167], ["O", 0.8371, 0.6734, 0.8235], ["O", 0.4875, 0.0214, 0.809], ["Ta", 0.8638, 0.6006, 0.7001], ["O", 0.7583, 0.5157, 0.8924], ["Ta", 0.3255, 0.6504, 0.7665], ["O", 0.2991, 0.8175, 0.7704], ["O", 0.17, 0.5636, 0.9735], ["Ta", 0.237, 0.4084, 0.5872], ["N", 0.9946, 0.4996, 0.4815], ["Ta", 0.1244, 0.6226, 0.9203], ["Ta", 0.9023, 0.3633, 0.9232], ["O", 0.1342, 0.1149, 0.9833], ["Ta", 0.6483, 0.8287, 0.526], ["O", 0.6377, 0.2077, 0.8122], ["Ta", 0.9311, 0.8289, 0.4916], ["O", 0.481, 0.7671, 0.618], ["O", 0.0329, 0.5995, 0.6791], ["O", 0.9944, 0.9666, 0.4687], ["O", 0.1025, 0.7196, 0.8708], ["O", 0.2646, 0.0126, 0.9425], ["Ta", 0.2956, 0.9894, 0.8016], ["O", 0.0244, 0.7341, 0.9485], ["O", 0.8847, 0.4309, 0.712], ["O", 0.847, 0.3384, 0.4442], ["N", 0.6498, 0.8298, 0.6689], ["O", 0.433, 0.3379, 0.8614], ["O", 0.5739, 0.9115, 0.4794], ["O", 0.3072, 0.0192, 0.7435], ["Ta", 0.0429, 0.3085, 0.8225], ["Ta", 0.3268, 0.0951, 0.609], ["O", 0.4367, 0.0837, 0.4741], ["O", 0.4834, 0.0531, 0.6275], ["O", 0.7267, 0.9021, 0.8242], ["Ta", 0.082, 0.8786, 0.8504], ["N", 0.127, 0.0136, 0.802], ["O", 0.9269, 0.8768, 0.8764], ["O", 0.0443, 0.1303, 0.7164], ["O", 0.2702, 0.8707, 0.8452], ["Ta", 0.8288, 0.8113, 0.7871], ["O", 0.9854, 0.7245, 0.5328], ["O", 0.1262, 0.332, 0.6193], ["Ta", 0.0874, 0.5998, 0.5095]]}, "definitions": "The barrier for holes is the channel's valence edge less the insulator's, and that for electrons is the insulator's conduction edge less the channel's. By our own rule, the glass's valence edge passes over one filled level for every 20 anions, which in oxides usually puts it 0.2 to 0.7 eV under the highest, and with nitrogen can put it further. Its conduction edge passes over up to as many empty levels that are spread over fewer than ten atoms.", "run_times": ["r²SCAN and HSE06 on the channel's crystal in our DFT code (8 atoms): 227 s on 16 vCPUs (AMD EPYC).", "melt, quench and vibrations of the glass with PET-MAD, 6 runs (98 atoms): 808 to 2,066 s each on 4 vCPUs (AMD EPYC, Intel Xeon).", "r²SCAN relaxation of the glass in our DFT code, 6 runs (98 atoms): 106 to 384 s each on 16 vCPUs (AMD EPYC).", "levels of the glass in our DFT code, once with HSE06 and twice with dielectric-dependent PBE0, 6 runs (98 atoms): 179 to 394 s each on 16 vCPUs (AMD EPYC).", "melt and quench of the insulator on the channel with PET-MAD, 10 runs (225 atoms): 708 to 1,067 s each on 16 vCPUs (AMD EPYC, Intel Xeon).", "r²SCAN relaxation of the stack in our DFT code, 10 runs (225 atoms): 377 to 1,140 s each on 16 vCPUs (Intel Xeon)."]}